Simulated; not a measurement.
{"formula": "Pt2Cu3Ga", "space_group": "C2/c", "property": "electric field gradients and quadrupole couplings", "method": {"name": "r²SCAN", "program": "dft", "known_error": "These runs use's own PAW data, which differ from the ground state's."}, "notes": ["The gradients are for atoms at rest. Vzz is the tensor's principal value of largest size. A coupling is the size of eQVzz/h, for the isotope's tabulated quadrupole moment Q (Stone, IAEA, INDC(NDS)-0833, 2021). A site's number counts its element's sites in the structure's order.", "Spin–orbit coupling is left out, which can move the gradients at and beside Pt. In our tests it moved some heavy elements' by next to nothing, and Bi's in Bi₂Se₃ by over half.", "We haven't compared a gradient at Pt with measurement, so the known error doesn't cover it."], "caution": "Some of these results are doubtful; see the notes after them.", "values": {"sites": {"Pt": {"Vzz_1e21_V_per_m2": -24.4, "asymmetry": 0.4, "Vzz_axis": "towards a neighbouring Pt"}, "Cu1": {"Vzz_1e21_V_per_m2": -1.93, "asymmetry": 0.28, "isotope": "63Cu", "quadrupole_coupling_size_MHz": 10.3, "highest_NQR_line_MHz": 5.2}, "Cu2": {"Vzz_1e21_V_per_m2": -2.38, "asymmetry": 0.73, "isotope": "63Cu", "quadrupole_coupling_size_MHz": 12.7, "highest_NQR_line_MHz": 6.86}, "Ga": {"Vzz_1e21_V_per_m2": 7.8, "asymmetry": 0.07, "isotope": "69Ga", "quadrupole_coupling_size_MHz": 32.2, "highest_NQR_line_MHz": 16.1}}}, "structure": {"cell": {"a": 6.843, "b": 7.101, "c": 6.81, "beta": 105.92}, "sites": [["Pt", "8f", 0.1224, 0.2424, 0.1227], ["Cu", "4e", 0, 0.5769, 0.25], ["Cu", "8f", 0.2382, 0.4156, 0.5096], ["Ga", "4e", 0, 0.9122, 0.25]], "relaxed_in": "r²SCAN", "starting_structure": "a calculated one from the Alexandria database"}, "ground_state": {"method": "r²SCAN", "program": "dft", "energy_above_hull_meV_per_atom": 80, "magnetic_order": "none"}, "notes_on_the_results": {"notes": ["By Löwdin's projections in the DFT code, Pt's d orbitals hold 9.13 electrons, and dxy + dx²−y² − (dxz + dyz)/2 − dz² is +0.09, with z along the axis of Vzz. These counts move charge from anions to cations, so they compare only between sites with like neighbours, and to about 0.03 electron. A positive imbalance makes Vzz more positive, but uneven p orbitals, which aren't counted, often outweigh it.", "The gradient at Pt is what is left of large parts that cancel.", "At Cu1, Cu2 and Ga, a coarser mesh of k-points may change the gradient by up to a quarter, or by 0.04 × 10²¹ V/m² where it is small."]}, "run_times": {"this_property": ["r²SCAN single point with electric field gradients (12 atoms, 1,152 k-points): 48 s on 16 vCPUs (Intel Xeon).", "r²SCAN single point with electric field gradients on a coarser k-mesh as a check (12 atoms, 600 k-points): 2.2 min on 4 vCPUs (Intel Xeon).", "r²SCAN single point (12 atoms, 600 k-points): 40 s on 16 vCPUs (Intel Xeon).", "Together these used 32 vCPU-minutes."]}}